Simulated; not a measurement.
{"formula": "ZrAuZnSn", "space_group": "Pmmm", "property": "plasma frequency and Fermi velocity", "method": {"name": "r²SCAN", "program": "The DFT code and BoltzTraP2 26.3.1", "known_error": "In our tests on 28 metals, its plasma frequencies missed the measured ones by 13% in the median and were mostly too high, most of all in the magnets Fe and FeSn, at 1.7 and 2.6 times the measured."}, "notes": ["BoltzTraP2 interpolated the bands from 1088 irreducible k-points. The sums over the Fermi surface are at 300 K, without spin–orbit coupling. The plasma frequency is Drude's, unscreened. All electrons are taken to have one mean free path λ, which isn't calculated. Correlations that make electrons heavier are left out."], "values": {"plasma_frequency_eV": 4.77, "rms_fermi_velocity_1e5_m_per_s": 7.11, "resistivity_times_mean_free_path_1e-16_ohm_m2": 16.4, "lowest_plasma_frequency_eV": 4.19, "highest_plasma_frequency_eV": 5.16, "resistivity_times_mean_free_path_along_best_axis_1e-16_ohm_m2": 13.6, "resistivity_times_mean_free_path_along_worst_axis_1e-16_ohm_m2": 21.9}, "structure": {"cell": {"a": 4.132, "b": 4.213, "c": 4.354}, "sites": [["Zr", "1a", 0, 0, 0], ["Au", "1g", 0, 0.5, 0.5], ["Zn", "1d", 0.5, 0, 0.5], ["Sn", "1f", 0.5, 0.5, 0]], "relaxed_in": "r²SCAN", "starting_structure": "a calculated one from the Alexandria database"}, "ground_state": {"method": "r²SCAN", "program": "dft", "energy_above_hull_meV_per_atom": 23, "magnetic_order": "none"}, "notes_on_the_results": {"notes": ["The plasma frequency is 5.16 eV along a, 4.90 along b and 4.19 along c, with a root mean square of 4.77. On their own k-mesh, these sums have 0.33 states per eV and atom at the Fermi level.", "The resistivity times λ is 13.6 × 10⁻¹⁶ Ω m² along a, 15.7 along b and 21.9 along c, with a harmonic mean of 16.4."]}, "run_times": {"this_property": ["r²SCAN single point with band energies, 4 runs (4 atoms, 588 k-points): from 12 s (bands at 175 k-points) to 22 s (bands at 320 k-points) on 4 vCPUs (AMD EPYC), summing to 67 s.", "r²SCAN single point with band energies (4 atoms, 588 k-points, bands at 1,088 k-points): 10 s on 16 vCPUs (AMD EPYC).", "BoltzTraP2, band interpolation and Boltzmann transport, 3 runs (4 atoms, 3 bands): from 7 s (175 irreducible k-points) to 13 s (1,088 irreducible k-points) on 4 vCPUs (Intel Xeon), summing to 27 s.", "Together these used 8.9 vCPU-minutes."]}}